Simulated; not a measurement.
{"formula": "KNiAu3(CN)6", "space_group": "P312", "property": "magnetic ordering temperature, exchange couplings and magnons", "method": {"name": "r²SCAN fit to collinear orders' energies, with a classical Monte Carlo", "program": "The DFT code and UppASD 6.0.2", "known_error": "On insulators in our tests, it came within a quarter of the measured ordering temperature for 8 of 17, and was mostly too high."}, "notes": ["These values belong to the calculated collinear order, which may well not be the real one, and another order would have others.", "The couplings are from the energies of collinear orders, with the relaxed crystal held. 6 runs were made, in cells of up to 34 atoms. The k-meshes have 18 to 32 points.", "The Curie–Weiss temperature is much rougher than an ordering temperature, and can have the wrong sign where couplings compete.", "With the same couplings, quantum spins S would have mean-field and Curie–Weiss temperatures (S + 1)/S times as large as these classical ones.", "For Cr, Mn, Fe and Ni, r²SCAN's couplings are about 1.2 to 2.2 times too strong (judging by Alaei et al., arXiv:2504.15764). Classical spins order too low, which partly hides that in the temperature.", "The values leave out spin–orbit coupling.", "The remaining notes are on the crystal's structure and ground state.", "With spin–orbit coupling a gap in r²SCAN is usually too narrow, so it needn't be nearer the real one than the gap without.", "r²SCAN can choose the wrong magnetic order, or give one to a crystal that really has none."], "caution": "Some of these results are doubtful; see the notes after them.", "values": {"curie_temperature_K": null}, "structure": {"cell": {"a": 6.815, "c": 7.671}, "sites": [["K", "1a", 0, 0, 0], ["Ni", "1c", "1/3", "2/3", 0], ["Au", "3k", 0.8289, 0.1711, 0.5], ["C", "6l", 0.3398, 0.0093, 0.2853], ["N", "6l", 0.0923, 0.4267, 0.1623]], "relaxed_in": "r²SCAN", "starting_structure": "a calculated one from the Materials Project"}, "ground_state": {"method": "r²SCAN", "program": "dft", "energy_above_hull_meV_per_atom": 228, "magnetic_order": "ferromagnetic", "kind_of_order_is_decided_in_this_method": false}, "notes_on_the_results": {"notes": ["The fit is too poor for any of the figures below to be given as a value. Such a misfit comes from couplings of more than two spins, from orbitals that are filled differently in different orders, or from longer couplings than could be fitted.", "They are fitted to E = −Σ J e·e over pairs of unit vectors, so a positive J favours parallel spins. There are 2 couplings, out to 7.7 Å, which take in those of longer bonds. Of the couplings, 1 is too small to tell from none, and taken as none. The fit misses the energies by 0.09 meV per spin, where those energies span 0.22 meV per spin. The spins are Ni 2.0 μB, by the orders' net moments.", "The chief couplings in meV, each with the first atom's number of such neighbours: Ni–Ni −0.05 (2 at 7.67 Å).", "All of one atom's couplings add up to: Ni −0.10 meV.", "Cooled in UppASD, the model ends in a spiral or canted state, 0.10 meV per spin below this order. In that state the Ni–Ni pairs at 7.67 Å that are parallel in this order have a mean cosine of −1.00. The gain is under twice what the fit misses its own energies by, so it doesn't show which state is really lower.", "In a classical Monte Carlo (UppASD) it is disordered even at a twenty-fifth of the 0.40 K of mean field, so no ordering temperature or magnons are given. Its couplings of over a twentieth of the strongest join the spins only into chains. The Curie–Weiss temperature is −0.40 K for these classical spins.", "The remaining notes are on the crystal's structure and ground state.", "The magnetic order is undecided, since the lowest states are too close to rank with confidence.", "The gap depends on the order: in r²SCAN and on the same k-points, another state, with opposed spins and no net moment, has a gap that is 0.09 eV wider.", "Without a U, the gap in r²SCAN of a compound with moments on an open d shell can be several times too narrow."]}, "run_times": {"this_property": ["r²SCAN single point, 6 runs (34 atoms, spin-polarised): from 14 s (32 k-points) to 22 s (18 k-points) on 16 vCPUs (AMD EPYC), summing to 1.9 min.", "UppASD, classical Heisenberg Monte Carlo temperature scan with the model's ground state (1 spin and 1 coupling per cell, supercells of some thousands of spins): 11 s on 16 vCPUs (Intel Xeon).", "Together these used 33 vCPU-minutes."]}}